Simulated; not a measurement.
{"step": "Ru(cymene)(chd)* → Ru(cymene)* + chd*", "covered_by": "NH*, 6 in the cell, or 3.8 a nm²", "abbreviations": {"cymene": "p-cymene, C10H14", "chd": "1,3-cyclohexadiene, C6H8"}, "face": "Ru(0001)", "about": "Part of a network of reactions for the thermal atomic layer deposition of Ru on itself. The slab was cut from the crystal at rev-vdW-DF2's lattice (a = 2.711, c = 4.276 Å), and is 6.4 Å thick, with its lowest 50% of atoms held. In rev-vdW-DF2's tests of this slab with Cl, CO and an adatom, a finer k-mesh than the energies' moved an energy of adsorption by up to 0.01 eV (0.5%), a wider cell (where the site was the same) by 0.01 eV (0.6%), and more held layers by 0.07 eV (3.3%), where the percentages are of those energies' mean size.", "method": "Plane-wave PAW DFT in our DFT code. rev-vdW-DF2 made the structures and vibrations, from starts that learned potentials proposed, and r²SCAN+rVV10, optB88-vdW and RPBE are single points on those structures. optB88-vdW is close kin to rev-vdW-DF2, so their agreement shows little. RPBE has no dispersion, so it binds large fragments too weakly, to the slab and to each other. A star marks what is adsorbed. Energies are electronic, with no zero-point energy unless they say so. PET-MAD ran with D3 dispersion. The slab is Ru100, with its lowest 50 atoms held, in a cell of 1.59 nm² by 27.5 Å, with a dipole correction. Its k-mesh is 2×2 shifted for structures and 3×3 shifted for energies, which are extrapolated from a Gaussian smearing of 0.2 eV. Each energy had a search for lower electronic states. rev-vdW-DF2's also tested for a magnet, and the other methods have spin only where it found one. In a bond or a structure the slab's atoms are marked (s) and the layer's (l), and z is from the slab's highest atom under the layer alone. Atoms count as bonded within 1.22 times the sum of their covalent radii plus 0.1 Å, and hollows of different stacking aren't told apart. Wavenumbers are with the slab held still, so by the reduced mass the stretch of a bond to one of its atoms is too low, by up to about half where that atom is much the lighter. The layer is held still too, so the stretch of a heavy atom's bond to one of its light atoms can be several times too low. The layer's copies are spectators, and whatever the equation names is added to them. Every structure has that same count, which stay whole on the slab but are arranged anew, and its energy is taken against the layer alone, as its own search arranged it, which needn't be the lowest way. What is added can squeeze the spectators into the rest of a small cell, which can cost more than on a wide face at this coverage. Only a metal atom that is added, bare or in a complex, may bond to spectators, and not if one of its ligands is their like. Any other bond to one counts as another species, and so as another step. Whether such a layer would form, or last at a process's temperature, isn't tested here. Each reactant and product is at its lowest found, in a cell of its own with the whole layer. But Ru(cymene)(chd)* was sought by landing the free molecule, so a lower form may lie behind a barrier. A path may pass through such a form, and the values still count from the given one.", "the_layer_alone_in_rev-vdW-DF2": {"copies_by_their_bonds": {"N to 3 Ru": 6}}, "search": "The learned potential PET-MAD began 64 scans, tried tops in 112 further arrangements of the spectators, and refined the lowest. DFT tried 2 of its lowest paths, and a lower one may exist. Moves between sites, of the spectators too, are taken to be faster than the step.", "known_errors": ["Against 15 barriers of small molecules on Ru, Rh, Ir and NiAl, derived from measurements (three are those of functionals that match molecular beams, one of them RPBE), the mean absolute error was 0.41 eV (46% of the mean size) in rev-vdW-DF2, 0.50 (55%) in r²SCAN+rVV10, 0.35 (39%) in optB88-vdW and 0.16 (18%) in RPBE. On average rev-vdW-DF2 put the 7 from the gas 0.56 eV (77%) too low, the 5 splittings on the surface 0.29 eV (31%) too low and the 3 recombinations 0.28 eV (22%) too high. In rev-vdW-DF2, 29 differences between them of over 0.2 eV (0.87 on average) were 58% off, and 86% had the right sign. So rev-vdW-DF2 missed our pass mark (0.2 eV and 25%, with differences under 50% off and 85% right in sign). RPBE met it. Trends between faces are barely tested. No measured case had a halogen, a precursor or a large ligand, or was on Mo or a silicide.", "In all 26 whole reactions that were checked against tabulated enthalpies (of metal halides, carbonyls and RuO₄), all four methods put the way from the gaseous precursor to the film too far uphill, by a mean 1.6 to 1.9 eV a molecule (47% to 57% of the mean size). Their spread doesn't show this error, and how it's shared among the steps is unknown.", "That check is of clean faces. Among spectators only two values were checked, water's binding among O on Ru and CO's barrier to burning among O on Rh (with 0.44 of a layer, against the measured 0.5), and the mean absolute error was 0.18 eV (20% of the mean size) in rev-vdW-DF2, 0.33 (37%) in r²SCAN+rVV10, 0.18 (21%) in optB88-vdW and 0.27 (30%) in RPBE. These are too few for a pass.", "A lower arrangement may exist. A fragment that is no step's reactant has seldom had such a start.", "Of 161 random states and tops on covered faces, a search twice as long from another seed found one lower by over 0.1 eV for 29 (18%), by 1.12 eV at most, and only a higher one for 25. It found one for 1 of the 2 that had none.", "In 14 random cases with no spin in the narrower cells, VASP's r²SCAN+rVV10 gave the saddles' heights over their two ends within 0.008 eV of this program's on average (1.0% of their mean size), and 0.04 eV at worst."], "outcome": "On the lowest proposed path DFT couldn't converge this step's saddle, so the barrier is only an estimate, which may be too high or too low. The top is no stationary point: DFT relaxed it with its reacting coordinates held where PET-MAD's path was highest, and with springs on any other bond within the adsorbate that was about to part. Its distances from the slab were held too, as a first relaxation slid away from that point or was otherwise unsound. ", "in_rev-vdW-DF2": {"apart": {"Ru(cymene)(chd)*": "no bond to the slab"}, "at_the_top": {"bonds_to_the_slab_Å": {"C26–Ru(s)": [2.11], "C28–Ru(s)": [2.22, 2.22], "H29–Ru(s)": [1.82], "C30–Ru(s)": [2.24]}, "own_bonds_Å": {"Ru1–C6": 2.25, "C2–C6": 1.5, "Ru1–C7": 2.3, "C6–C7": 1.43, "Ru1–C9": 2.31, "C7–C9": 1.4, "Ru1–C11": 2.22, "C9–C11": 1.43, "C11–C12": 1.51, "C12–C14": 1.53, "C12–C18": 1.54, "Ru1–C22": 2.18, "C11–C22": 1.43, "Ru1–C24": 2.22, "C6–C24": 1.42, "C22–C24": 1.43, "Ru1–C26": 2.09, "Ru1–H27": 1.98, "C26–H27": 1.18, "Ru1–C28": 2.31, "C26–C28": 1.51, "C28–H29": 1.25, "C28–C30": 1.45, "C30–C32": 1.51, "C32–C35": 1.53, "Ru1–C38": 2.21, "C26–C38": 1.44, "C35–C38": 1.51}, "bader_charge_e": -0.2, "bader_charges_e": {"Ru1": 0.62, "C2": 0.03, "C6": -0.07, "C7": -0.1, "C9": -0.08, "C11": -0.06, "C12": 0.08, "C14": 0.02, "C18": 0.03, "C22": -0.09, "C24": -0.08, "C26": -0.27, "C28": -0.33, "C30": -0.11, "C32": 0.06, "C35": 0.05, "C38": -0.11}, "work_function_eV": {"the_layer_alone": 4.18, "with_it": 3.31}, "to_the_nearest_spectators_Å": ["H39–H(l) 2.44", "H34–H(l) 2.69", "H31–N(l) 2.87"]}}, "notes": ["Ru(cymene)(chd)* is bound differently on the clean face (C to 1 Ru (×3); H to 1 Ru), so the two faces' values are of unlike states.", "The clean face's top is no saddle.", "In RPBE the reactant lies above the free molecule at this structure, so barriers and rates from that state mean little there."], "doubts": ["The barrier to getting through the layer from the gas has no estimate here, and may be what limits this step."], "run_times": ["a search for a fragment's layers with the learned potential PET-MAD (162 atoms): 2,599 s on 16 vCPUs (AMD EPYC).", "anneals by molecular dynamics, and relaxations with a learned potential, and not DFT (112 atoms): 93 s on one shared H100.", "relaxations with a learned potential, and not DFT (112 atoms): 1 s on one shared H100.", "rev-vdW-DF2 relaxation of a slab in our DFT code, 4 runs (112 atoms): 84 to 139 s each on 16 vCPUs (AMD EPYC).", "rev-vdW-DF2 single point on a slab in our DFT code, with a search for lower electronic states, 3 runs (112 atoms): 53 to 820 s each on 16 vCPUs (AMD EPYC).", "a search for a fragment's poses with the learned potential PET-MAD (139 atoms): 688 s on 16 vCPUs (AMD EPYC).", "a search for a step's saddles with the learned potential PET-MAD, 2 runs (139 to 151 atoms): 8,136 to 10,649 s each on 16 vCPUs (AMD EPYC, Intel Xeon).", "a search for a fragment's poses among spectators with the learned potential PET-MAD (151 atoms): 541 s on 16 vCPUs (AMD EPYC).", "rev-vdW-DF2 search for a saddle and its ends in our DFT code, with the learned potential PET-MAD choosing the steps, 2 runs (151 atoms): 4,429 to 18,122 s each on 16 vCPUs (AMD EPYC).", "r²SCAN+rVV10 single point on a slab in our DFT code, with a search for lower electronic states, 2 runs (112 to 151 atoms): 317 to 460 s each on 16 vCPUs (AMD EPYC).", "optB88-vdW single point on a slab in our DFT code, with a search for lower electronic states, 2 runs (112 to 151 atoms): 139 to 142 s each on 16 vCPUs (AMD EPYC).", "RPBE single point on a slab in our DFT code, with a search for lower electronic states, 2 runs (112 to 151 atoms): 80 to 161 s each on 16 vCPUs (AMD EPYC).", "rev-vdW-DF2 relaxation of a held top in our DFT code, with the learned potential PET-MAD choosing the steps, 2 runs (151 atoms): 310 to 1,599 s each on 16 vCPUs (AMD EPYC, Intel Xeon).", "a run of our DFT code that needed more memory (151 atoms): 1,167 s on 16 vCPUs (Intel Xeon).", "rev-vdW-DF2 single point on a slab in our DFT code, with a search for lower electronic states (151 atoms): 430 s on 32 vCPUs (AMD EPYC).", "rev-vdW-DF2 force constants of an adsorbate by finite differences in our DFT code, 7 runs (151 atoms): 1,465 to 4,386 s each on 16 vCPUs (AMD EPYC, Intel Xeon)."]}